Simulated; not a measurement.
{"material": "amorphous Al₀.₅Ge₀.₅O₁.₅N₀.₁₇ on GaN", "family": "amorphous insulators on GaN and silicon carbide", "design": {"channel": "GaN", "host": "Al", "guest": "Ge", "share": 0.5, "nitrogen": 0.1}, "what": "one periodic stack of amorphous Al₀.₅Ge₀.₅O₁.₅N₀.₁₇ and GaN(0001), with two interfaces", "formula": "Al24Ga120Ge24H18N130O78", "method": "Quenched from the melt with the learned potential PET-MAD, and partly relaxed in r²SCAN with the channel's inner planes held. The barriers use this stack's line-up, HSE06 edges for the channel, and dielectric-dependent PBE0 edges for the vibrating glass. The channel is two mirrored halves, whose backs are capped with hydrogen and face each other across a gap.", "check_against_measurements": {"summary": "Barriers for holes were compared with 18 photoemission values from three groups, mostly of simple oxides on GaN. A change of insulator within one group's values was 0.63 eV off, against 1.03 eV for predicting no change, but among the metal oxides alone it was hardly better than predicting no change. Barriers for electrons failed the same check (1.6 eV off, no better than no change), and oxynitrides, the interface's own dipole and the other properties are unchecked.", "properties": {"barrier for holes": {"bar": "missed, with an error in a change of 0.63 eV, where 0.5 was allowed and predicting no change gives 1.03", "least_change_taken_as_resolved": "0.65 eV"}}, "failed": {"barrier for electrons": "an error in a change of 1.63 eV, against a bar of 0.50 and 1.60 for predicting no change"}}, "known_limit": "Against 12 measured cases on GaN and SiC, ten of this method's conduction edges were within about 0.8 eV, as often high as low. MgO's was about 3 eV too low, and that of an oxide of Al and Ti 1.5 eV too high. So a change in the barrier for electrons between insulators was no better than predicting none.", "caveats": ["By our own rule, a cell is partly crystallised if its cations' strongest Bragg peak is over half a perfect crystal's. Glassy ones have 0.15 to 0.4 of it, and some lie between.", "The hybrid's gaps of these glasses can miss those of real films by about 2 eV either way. Silica's is 9.9 eV against a measured 8.9 (Afanas'ev and Stesmans, 2000), and MgO's barriers on GaN are 2.3 eV for holes and 0.1 for electrons, against a measured 1.2 and 2.8 (Supardan and colleagues, 2019)."], "against_photoemission": "This very pair wasn't compared. In the check's Al₂O₃ on GaN, the insulator's conduction edge over the channel's valence edge is 0.13 eV above the median of 3 series of measurements (whose values span 0.8 eV), and the barrier for holes is within 0.1 eV of the median of 2 series of measurements (whose values span 0.8 eV). In the check's Al₀.₆₄Ti₀.₃₆O₁.₆₈ on GaN, the insulator's conduction edge over the channel's valence edge is 1.55 eV above one group's measured value, and the barrier for holes is 0.66 eV above one group's measured value. Nitrogen moves the valence edge, and this design may miss by another amount.", "quench_ps": 14.1, "partly_crystallised": false, "strongest_bragg_peak_of_the_cations": 0.255, "barriers_ev": {"electrons": 0.797, "holes": 2.054}, "r2scan_gap_at_one_k_point_ev": 1.94, "largest_force_left_ev_angstrom": 0.069, "structure_from_learned_potential": {"lattice_angstrom": [[9.567, 5.524, 0.0], [-9.567, 5.524, 0.0], [0.0, 0.0, 47.747]], "sites_fractional": [["Ga", 0.0009, 0.5034, 0.5882], ["Ga", 0.171, 0.8374, 0.5868], ["Ga", 0.008, 0.009, 0.5885], ["Ga", 0.1706, 0.3397, 0.5869], ["Ga", 0.3352, 0.6662, 0.5852], ["Ga", 0.3425, 0.1703, 0.5865], ["Ga", 0.5061, 0.4986, 0.5898], ["Ga", 0.6649, 0.8324, 0.588], ["Ga", 0.5011, 0.9983, 0.5864], ["Ga", 0.6726, 0.3339, 0.5877], ["Ga", 0.8348, 0.6829, 0.5903], ["Ga", 0.8335, 0.1639, 0.5858], ["N", 0.1684, 0.6688, 0.5738], ["N", 0.3374, 0.0024, 0.5731], ["N", 0.1743, 0.1737, 0.5748], ["N", 0.3393, 0.5008, 0.5743], ["N", 0.5001, 0.8335, 0.5731], ["N", 0.5059, 0.3353, 0.5735], ["N", 0.6658, 0.667, 0.5745], ["N", 0.8365, 0.9966, 0.5744], ["N", 0.6676, 0.1649, 0.5727], ["N", 0.837, 0.5112, 0.5763], ["N", 0.0049, 0.8403, 0.5749], ["N", 0.001, 0.3348, 0.5743], ["Ga", 0.1665, 0.667, 0.5331], ["Ga", 0.3341, 0.0004, 0.5328], ["Ga", 0.1676, 0.1673, 0.5334], ["Ga", 0.3351, 0.4998, 0.5333], ["Ga", 0.5006, 0.8338, 0.5327], ["Ga", 0.5011, 0.3341, 0.5333], ["Ga", 0.6664, 0.6661, 0.5339], ["Ga", 0.8336, 0.9988, 0.5335], ["Ga", 0.6663, 0.1666, 0.5327], ["Ga", 0.8336, 0.5022, 0.5344], ["Ga", 0.9999, 0.8337, 0.5338], ["Ga", 1.0, 0.3337, 0.5332], ["N", 0.0, 0.5, 0.5198], ["N", 0.1667, 0.8333, 0.5198], ["N", 0.0, 0.0, 0.5198], ["N", 0.1667, 0.3333, 0.5198], ["N", 0.3333, 0.6667, 0.5198], ["N", 0.3333, 0.1667, 0.5198], ["N", 0.5, 0.5, 0.5198], ["N", 0.6667, 0.8333, 0.5198], ["N", 0.5, 0.0, 0.5198], ["N", 0.6667, 0.3333, 0.5198], ["N", 0.8333, 0.6667, 0.5198], ["N", 0.8333, 0.1667, 0.5198], ["Ga", 0.0, 0.5, 0.4788], ["Ga", 0.1667, 0.8333, 0.4788], ["Ga", 0.0, 0.0, 0.4788], ["Ga", 0.1667, 0.3333, 0.4788], ["Ga", 0.3333, 0.6667, 0.4788], ["Ga", 0.3333, 0.1667, 0.4788], ["Ga", 0.5, 0.5, 0.4788], ["Ga", 0.6667, 0.8333, 0.4788], ["Ga", 0.5, 0.0, 0.4788], ["Ga", 0.6667, 0.3333, 0.4788], ["Ga", 0.8333, 0.6667, 0.4788], ["Ga", 0.8333, 0.1667, 0.4788], ["N", 0.1667, 0.6667, 0.4654], ["N", 0.3333, 1.0, 0.4654], ["N", 0.1667, 0.1667, 0.4654], ["N", 0.3333, 0.5, 0.4654], ["N", 0.5, 0.8333, 0.4654], ["N", 0.5, 0.3333, 0.4654], ["N", 0.6667, 0.6667, 0.4654], ["N", 0.8333, 1.0, 0.4654], ["N", 0.6667, 0.1667, 0.4654], ["N", 0.8333, 0.5, 0.4654], ["N", 0.0, 0.8333, 0.4654], ["N", 1.0, 0.3333, 0.4654], ["Ga", 0.1667, 0.6667, 0.4244], ["Ga", 0.3333, 1.0, 0.4244], ["Ga", 0.1667, 0.1667, 0.4244], ["Ga", 0.3333, 0.5, 0.4244], ["Ga", 0.5, 0.8333, 0.4244], ["Ga", 0.5, 0.3333, 0.4244], ["Ga", 0.6667, 0.6667, 0.4244], ["Ga", 0.8333, 1.0, 0.4244], ["Ga", 0.6667, 0.1667, 0.4244], ["Ga", 0.8333, 0.5, 0.4244], ["Ga", 0.0, 0.8333, 0.4244], ["Ga", 1.0, 0.3333, 0.4244], ["N", 0.0, 0.5, 0.411], ["N", 0.1667, 0.8333, 0.411], ["N", 0.0, 0.0, 0.411], ["N", 0.1667, 0.3333, 0.411], ["N", 0.3333, 0.6667, 0.411], ["N", 0.3333, 0.1667, 0.411], ["N", 0.5, 0.5, 0.411], ["N", 0.6667, 0.8333, 0.411], ["N", 0.5, 0.0, 0.411], ["N", 0.6667, 0.3333, 0.411], ["N", 0.8333, 0.6667, 0.411], ["N", 0.8333, 0.1667, 0.411], ["Ga", 0.0, 0.5, 0.3701], ["Ga", 0.1667, 0.8333, 0.3701], ["Ga", 0.0, 0.0, 0.3701], ["Ga", 0.1667, 0.3333, 0.3701], ["Ga", 0.3333, 0.6667, 0.3701], ["Ga", 0.3333, 0.1667, 0.3701], ["Ga", 0.5, 0.5, 0.3701], ["Ga", 0.6667, 0.8333, 0.3701], ["Ga", 0.5, 0.0, 0.3701], ["Ga", 0.6667, 0.3333, 0.3701], ["Ga", 0.8333, 0.6667, 0.3701], ["Ga", 0.8333, 0.1667, 0.3701], ["N", 0.1667, 0.6667, 0.3566], ["N", 0.3333, 1.0, 0.3566], ["N", 0.1667, 0.1667, 0.3566], ["N", 0.3333, 0.5, 0.3566], ["N", 0.5, 0.8333, 0.3566], ["N", 0.5, 0.3333, 0.3566], ["N", 0.6667, 0.6667, 0.3566], ["N", 0.8333, 1.0, 0.3566], ["N", 0.6667, 0.1667, 0.3566], ["N", 0.8333, 0.5, 0.3566], ["N", 0.0, 0.8333, 0.3566], ["N", 1.0, 0.3333, 0.3566], ["H", 0.3333, 1.0, 0.3353], ["H", 0.1667, 0.1667, 0.3353], ["H", 0.3333, 0.5, 0.3353], ["H", 0.5, 0.8333, 0.3353], ["H", 0.6667, 0.6667, 0.3353], ["H", 0.6667, 0.1667, 0.3353], ["H", 0.8333, 0.5, 0.3353], ["H", 0.0, 0.8333, 0.3353], ["H", 1.0, 0.3333, 0.3353], ["Ga", 0.0011, 0.503, 0.0003], ["Ga", 0.1715, 0.8331, 0.9979], ["Ga", 0.9984, 0.9989, 0.0], ["Ga", 0.1647, 0.3344, 0.9981], ["Ga", 0.3337, 0.6668, 0.9992], ["Ga", 0.3285, 0.1625, 0.9999], ["Ga", 0.4973, 0.4975, 0.0034], ["Ga", 0.6647, 0.8283, 0.0015], ["Ga", 0.4994, 0.0034, 0.0006], ["Ga", 0.6713, 0.333, 0.0008], ["Ga", 0.8296, 0.6652, 0.9982], ["Ga", 0.8263, 0.1596, 0.9996], ["N", 0.1694, 0.6675, 0.0134], ["N", 0.3313, 0.9993, 0.0142], ["N", 0.1657, 0.1698, 0.0131], ["N", 0.3282, 0.4987, 0.014], ["N", 0.4991, 0.8341, 0.0127], ["N", 0.4996, 0.3285, 0.0126], ["N", 0.6661, 0.6642, 0.0151], ["N", 0.831, 0.9968, 0.0142], ["N", 0.6668, 0.1663, 0.0147], ["N", 0.8338, 0.5016, 0.0141], ["N", 0.0016, 0.8308, 0.0119], ["N", 0.9959, 0.3302, 0.0116], ["Ga", 0.1674, 0.6675, 0.054], ["Ga", 0.3326, 0.9995, 0.0543], ["Ga", 0.1666, 0.1675, 0.0539], ["Ga", 0.3316, 0.4998, 0.0544], ["Ga", 0.4997, 0.8334, 0.054], ["Ga", 0.5, 0.3317, 0.0542], ["Ga", 0.6679, 0.6669, 0.055], ["Ga", 0.8334, 0.9999, 0.0545], ["Ga", 0.667, 0.1666, 0.0547], ["Ga", 0.8336, 0.5008, 0.0543], ["Ga", 0.0005, 0.8325, 0.0532], ["Ga", 0.9995, 0.3328, 0.0534], ["N", 0.0, 0.5, 0.0678], ["N", 0.1667, 0.8333, 0.0678], ["N", 0.0, 0.0, 0.0678], ["N", 0.1667, 0.3333, 0.0678], ["N", 0.3333, 0.6667, 0.0678], ["N", 0.3333, 0.1667, 0.0678], ["N", 0.5, 0.5, 0.0678], ["N", 0.6667, 0.8333, 0.0678], ["N", 0.5, 0.0, 0.0678], ["N", 0.6667, 0.3333, 0.0678], ["N", 0.8333, 0.6667, 0.0678], ["N", 0.8333, 0.1667, 0.0678], ["Ga", 0.0, 0.5, 0.1088], ["Ga", 0.1667, 0.8333, 0.1088], ["Ga", 0.0, 0.0, 0.1088], ["Ga", 0.1667, 0.3333, 0.1088], ["Ga", 0.3333, 0.6667, 0.1088], ["Ga", 0.3333, 0.1667, 0.1088], ["Ga", 0.5, 0.5, 0.1088], ["Ga", 0.6667, 0.8333, 0.1088], ["Ga", 0.5, 0.0, 0.1088], ["Ga", 0.6667, 0.3333, 0.1088], ["Ga", 0.8333, 0.6667, 0.1088], ["Ga", 0.8333, 0.1667, 0.1088], ["N", 0.1667, 0.6667, 0.1222], ["N", 0.3333, 1.0, 0.1222], ["N", 0.1667, 0.1667, 0.1222], ["N", 0.3333, 0.5, 0.1222], ["N", 0.5, 0.8333, 0.1222], ["N", 0.5, 0.3333, 0.1222], ["N", 0.6667, 0.6667, 0.1222], ["N", 0.8333, 1.0, 0.1222], ["N", 0.6667, 0.1667, 0.1222], ["N", 0.8333, 0.5, 0.1222], ["N", 0.0, 0.8333, 0.1222], ["N", 1.0, 0.3333, 0.1222], ["Ga", 0.1667, 0.6667, 0.1632], ["Ga", 0.3333, 1.0, 0.1632], ["Ga", 0.1667, 0.1667, 0.1632], ["Ga", 0.3333, 0.5, 0.1632], ["Ga", 0.5, 0.8333, 0.1632], ["Ga", 0.5, 0.3333, 0.1632], ["Ga", 0.6667, 0.6667, 0.1632], ["Ga", 0.8333, 1.0, 0.1632], ["Ga", 0.6667, 0.1667, 0.1632], ["Ga", 0.8333, 0.5, 0.1632], ["Ga", 0.0, 0.8333, 0.1632], ["Ga", 1.0, 0.3333, 0.1632], ["N", 0.0, 0.5, 0.1766], ["N", 0.1667, 0.8333, 0.1766], ["N", 0.0, 0.0, 0.1766], ["N", 0.1667, 0.3333, 0.1766], ["N", 0.3333, 0.6667, 0.1766], ["N", 0.3333, 0.1667, 0.1766], ["N", 0.5, 0.5, 0.1766], ["N", 0.6667, 0.8333, 0.1766], ["N", 0.5, 0.0, 0.1766], ["N", 0.6667, 0.3333, 0.1766], ["N", 0.8333, 0.6667, 0.1766], ["N", 0.8333, 0.1667, 0.1766], ["Ga", 0.0, 0.5, 0.2176], ["Ga", 0.1667, 0.8333, 0.2176], ["Ga", 0.0, 0.0, 0.2176], ["Ga", 0.1667, 0.3333, 0.2176], ["Ga", 0.3333, 0.6667, 0.2176], ["Ga", 0.3333, 0.1667, 0.2176], ["Ga", 0.5, 0.5, 0.2176], ["Ga", 0.6667, 0.8333, 0.2176], ["Ga", 0.5, 0.0, 0.2176], ["Ga", 0.6667, 0.3333, 0.2176], ["Ga", 0.8333, 0.6667, 0.2176], ["Ga", 0.8333, 0.1667, 0.2176], ["N", 0.1667, 0.6667, 0.231], ["N", 0.3333, 1.0, 0.231], ["N", 0.1667, 0.1667, 0.231], ["N", 0.3333, 0.5, 0.231], ["N", 0.5, 0.8333, 0.231], ["N", 0.5, 0.3333, 0.231], ["N", 0.6667, 0.6667, 0.231], ["N", 0.8333, 1.0, 0.231], ["N", 0.6667, 0.1667, 0.231], ["N", 0.8333, 0.5, 0.231], ["N", 0.0, 0.8333, 0.231], ["N", 1.0, 0.3333, 0.231], ["H", 0.3333, 1.0, 0.2523], ["H", 0.1667, 0.1667, 0.2523], ["H", 0.3333, 0.5, 0.2523], ["H", 0.5, 0.8333, 0.2523], ["H", 0.6667, 0.6667, 0.2523], ["H", 0.6667, 0.1667, 0.2523], ["H", 0.8333, 0.5, 0.2523], ["H", 0.0, 0.8333, 0.2523], ["H", 1.0, 0.3333, 0.2523], ["N", 0.7956, 0.5721, 0.8228], ["O", 0.0441, 0.8818, 0.6729], ["O", 0.7778, 0.1099, 0.9619], ["O", 0.2258, 0.8521, 0.9605], ["Ge", 0.9987, 0.3512, 0.6911], ["Al", 0.6422, 0.6474, 0.9472], ["Al", 0.5336, 0.2379, 0.887], ["Al", 0.6888, 0.7539, 0.6515], ["O", 0.254, 0.3457, 0.8112], ["O", 0.6324, 0.6915, 0.7251], ["O", 0.1469, 0.0148, 0.804], ["Ge", 0.4057, 0.9245, 0.882], ["Ge", 0.6996, 0.2989, 0.6901], ["O", 0.7012, 0.1434, 0.6739], ["O", 0.7023, 0.3155, 0.871], ["O", 0.8342, 0.7753, 0.6246], ["Ge", 0.2504, 0.6845, 0.6979], ["Al", 0.844, 0.2081, 0.8093], ["O", 0.1237, 0.1751, 0.9145], ["O", 0.008, 0.542, 0.9626], ["O", 0.021, 0.361, 0.8996], ["O", 0.8391, 0.2352, 0.7714], ["O", 0.1987, 0.0466, 0.7192], ["N", 0.2082, 0.9994, 0.9143], ["O", 0.5738, 0.9647, 0.8751], ["Ge", 0.961, 0.0521, 0.8493], ["O", 0.6009, 0.7939, 0.6245], ["O", 0.4004, 0.2998, 0.8877], ["O", 0.0756, 0.7182, 0.8229], ["O", 0.439, 0.1302, 0.7789], ["Al", 0.989, 0.8276, 0.8133], ["O", 0.9353, 0.5608, 0.7624], ["N", 0.5309, 0.5901, 0.8142], ["O", 0.5994, 0.5359, 0.8719], ["O", 0.1929, 0.3107, 0.716], ["O", 0.3258, 0.7829, 0.668], ["O", 0.1862, 0.8716, 0.6245], ["O", 0.3891, 0.7193, 0.7215], ["O", 0.3735, 0.1669, 0.6259], ["Ge", 0.1293, 0.0555, 0.941], ["O", 0.3339, 0.018, 0.6764], ["O", 0.9675, 0.1456, 0.8161], ["Al", 0.7308, 0.123, 0.7411], ["N", 0.1399, 0.7486, 0.7125], ["N", 0.9075, 0.2051, 0.7183], ["O", 0.8784, 0.4116, 0.6856], ["O", 0.8562, 0.1072, 0.8638], ["Ge", 0.7516, 0.6528, 0.7081], ["O", 0.7843, 0.9499, 0.913], ["O", 0.3361, 0.6638, 0.9595], ["N", 0.7904, 0.6288, 0.9592], ["O", 0.1863, 0.3716, 0.9592], ["O", 0.7971, 0.1225, 0.6228], ["Ge", 0.17, 0.5173, 0.6416], ["O", 0.1397, 0.1268, 0.8586], ["O", 0.912, 0.8836, 0.8381], ["O", 0.9897, 0.4941, 0.8643], ["Al", 0.2553, 0.7401, 0.938], ["O", 0.984, 0.2139, 0.6679], ["O", 0.6658, 0.1237, 0.8174], ["O", 0.6532, 0.2327, 0.7266], ["O", 0.5245, 0.1801, 0.9216], ["O", 0.6802, 0.8118, 0.9629], ["Al", 0.9531, 0.9073, 0.648], ["O", 0.3949, 0.0771, 0.8713], ["Ge", 0.0661, 0.2657, 0.7418], ["O", 0.0255, 0.509, 0.6262], ["Ge", 0.0307, 0.7323, 0.7444], ["Al", 0.1137, 0.3205, 0.9249], ["Al", 0.1792, 0.5237, 0.886], ["O", 0.7334, 0.6513, 0.6727], ["Al", 0.3659, 0.0299, 0.9396], ["O", 0.5075, 0.052, 0.9638], ["N", 0.982, 0.0115, 0.9615], ["O", 0.0988, 0.4303, 0.7536], ["Al", 0.4356, 0.4879, 0.8892], ["Ge", 0.8535, 0.3616, 0.8924], ["N", 0.4926, 0.9815, 0.6287], ["Ge", 0.5609, 0.7862, 0.7101], ["Ge", 0.8483, 0.5118, 0.9487], ["O", 0.521, 0.6014, 0.919], ["N", 0.6675, 0.3042, 0.6263], ["O", 0.2754, 0.4543, 0.9109], ["Ge", 0.592, 0.3543, 0.7397], ["O", 0.3624, 0.9163, 0.8071], ["O", 0.5936, 0.0012, 0.7631], ["O", 0.3841, 0.8949, 0.9186], ["Al", 0.127, 0.2151, 0.6495], ["Al", 0.7982, 0.5795, 0.7832], ["O", 0.8454, 0.4888, 0.9129], ["O", 0.2942, 0.1294, 0.9615], ["Ge", 0.9344, 0.5395, 0.8342], ["Al", 0.8194, 0.068, 0.6857], ["Al", 0.2592, 0.7525, 0.8266], ["O", 0.549, 0.7565, 0.6733], ["O", 0.8216, 0.9311, 0.666], ["Al", 0.1318, 0.1848, 0.7998], ["O", 0.294, 0.7809, 0.8616], ["Al", 0.6605, 0.1716, 0.9436], ["Al", 0.963, 0.4216, 0.7724], ["O", 0.4255, 0.3061, 0.7294], ["O", 0.5237, 0.4728, 0.627], ["Ge", 0.6366, 0.5633, 0.8372], ["O", 0.9325, 0.4071, 0.8101], ["O", 0.0493, 0.0616, 0.6277], ["N", 0.163, 0.5072, 0.6804], ["O", 0.9116, 0.7607, 0.7805], ["Ge", 0.349, 0.5173, 0.8243], ["O", 0.7145, 0.4806, 0.7163], ["O", 0.1812, 0.8465, 0.7644], ["O", 0.1786, 0.634, 0.9104], ["Ge", 0.2385, 0.1318, 0.8886], ["Al", 0.4605, 0.7986, 0.645], ["Ge", 0.6666, 0.1486, 0.6362], ["O", 0.3253, 0.6491, 0.6249], ["Al", 0.81, 0.975, 0.948], ["Ge", 0.1764, 0.9138, 0.6952], ["O", 0.1755, 0.363, 0.6272], ["Al", 0.3622, 0.5293, 0.9443], ["O", 0.488, 0.5174, 0.9659], ["O", 0.6855, 0.9702, 0.7141], ["Ge", 0.3383, 0.9981, 0.6403], ["Ge", 0.5377, 0.0485, 0.7925], ["Ge", 0.2797, 0.2203, 0.7067], ["O", 0.6487, 0.4286, 0.772], ["O", 0.0825, 0.1577, 0.7651], ["Al", 0.5272, 0.3293, 0.6413], ["O", 0.2674, 0.6119, 0.8134], ["O", 0.3168, 0.5122, 0.8626], ["O", 0.9102, 0.7609, 0.7255], ["O", 0.266, 0.2346, 0.6704], ["O", 0.5564, 0.2998, 0.6765], ["O", 0.7644, 0.1927, 0.9116], ["Al", 0.7342, 0.039, 0.8913], ["O", 0.7258, 0.3357, 0.9628], ["Ge", 0.2711, 0.9887, 0.7858]]}, "structure_after_r2scan": {"lattice_angstrom": [[9.567, 5.524, 0.0], [-9.567, 5.524, 0.0], [0.0, 0.0, 47.747]], "sites_fractional": [["Ga", 0.0007, 0.5033, 0.5882], ["Ga", 0.1704, 0.8368, 0.5867], ["Ga", 0.0074, 0.009, 0.5883], ["Ga", 0.1701, 0.3396, 0.5869], ["Ga", 0.335, 0.6658, 0.5851], ["Ga", 0.3417, 0.1695, 0.5867], ["Ga", 0.5045, 0.4975, 0.5896], ["Ga", 0.6644, 0.8316, 0.5881], ["Ga", 0.5001, 0.9978, 0.5865], ["Ga", 0.6723, 0.334, 0.588], ["Ga", 0.8341, 0.6828, 0.5902], ["Ga", 0.8329, 0.1634, 0.5858], ["N", 0.1683, 0.6686, 0.5739], ["N", 0.3369, 0.0022, 0.5732], ["N", 0.1742, 0.1738, 0.5749], ["N", 0.3385, 0.5005, 0.5743], ["N", 0.4998, 0.8334, 0.5732], ["N", 0.5054, 0.3343, 0.5736], ["N", 0.6649, 0.6663, 0.5745], ["N", 0.8359, 0.9964, 0.5745], ["N", 0.6669, 0.1647, 0.5729], ["N", 0.8367, 0.511, 0.5764], ["N", 0.0044, 0.8403, 0.5749], ["N", 0.0005, 0.3344, 0.5744], ["Ga", 0.1665, 0.667, 0.5331], ["Ga", 0.3342, 0.0005, 0.5327], ["Ga", 0.1678, 0.1675, 0.5334], ["Ga", 0.335, 0.4997, 0.5332], ["Ga", 0.5005, 0.8339, 0.5327], ["Ga", 0.501, 0.3339, 0.5333], ["Ga", 0.6663, 0.666, 0.5338], ["Ga", 0.8334, 0.9987, 0.5334], ["Ga", 0.6661, 0.1666, 0.5327], ["Ga", 0.8336, 0.5023, 0.5344], ["Ga", 0.9998, 0.8337, 0.5337], ["Ga", 1.0, 0.3337, 0.5332], ["N", 0.0, 0.5, 0.5198], ["N", 0.1667, 0.8333, 0.5198], ["N", 0.0, 0.0, 0.5198], ["N", 0.1667, 0.3333, 0.5198], ["N", 0.3333, 0.6667, 0.5198], ["N", 0.3333, 0.1667, 0.5198], ["N", 0.5, 0.5, 0.5198], ["N", 0.6667, 0.8333, 0.5198], ["N", 0.5, 0.0, 0.5198], ["N", 0.6667, 0.3333, 0.5198], ["N", 0.8333, 0.6667, 0.5198], ["N", 0.8333, 0.1667, 0.5198], ["Ga", 0.0, 0.5, 0.4788], ["Ga", 0.1667, 0.8333, 0.4788], ["Ga", 0.0, 0.0, 0.4788], ["Ga", 0.1667, 0.3333, 0.4788], ["Ga", 0.3333, 0.6667, 0.4788], ["Ga", 0.3333, 0.1667, 0.4788], ["Ga", 0.5, 0.5, 0.4788], ["Ga", 0.6667, 0.8333, 0.4788], ["Ga", 0.5, 0.0, 0.4788], ["Ga", 0.6667, 0.3333, 0.4788], ["Ga", 0.8333, 0.6667, 0.4788], ["Ga", 0.8333, 0.1667, 0.4788], ["N", 0.1667, 0.6667, 0.4654], ["N", 0.3333, 1.0, 0.4654], ["N", 0.1667, 0.1667, 0.4654], ["N", 0.3333, 0.5, 0.4654], ["N", 0.5, 0.8333, 0.4654], ["N", 0.5, 0.3333, 0.4654], ["N", 0.6667, 0.6667, 0.4654], ["N", 0.8333, 1.0, 0.4654], ["N", 0.6667, 0.1667, 0.4654], ["N", 0.8333, 0.5, 0.4654], ["N", 0.0, 0.8333, 0.4654], ["N", 1.0, 0.3333, 0.4654], ["Ga", 0.1667, 0.6667, 0.4244], ["Ga", 0.3333, 1.0, 0.4244], ["Ga", 0.1667, 0.1667, 0.4244], ["Ga", 0.3333, 0.5, 0.4244], ["Ga", 0.5, 0.8333, 0.4244], ["Ga", 0.5, 0.3333, 0.4244], ["Ga", 0.6667, 0.6667, 0.4244], ["Ga", 0.8333, 1.0, 0.4244], ["Ga", 0.6667, 0.1667, 0.4244], ["Ga", 0.8333, 0.5, 0.4244], ["Ga", 0.0, 0.8333, 0.4244], ["Ga", 1.0, 0.3333, 0.4244], ["N", 0.0, 0.5, 0.411], ["N", 0.1667, 0.8333, 0.411], ["N", 0.0, 0.0, 0.411], ["N", 0.1667, 0.3333, 0.411], ["N", 0.3333, 0.6667, 0.411], ["N", 0.3333, 0.1667, 0.411], ["N", 0.5, 0.5, 0.411], ["N", 0.6667, 0.8333, 0.411], ["N", 0.5, 0.0, 0.411], ["N", 0.6667, 0.3333, 0.411], ["N", 0.8333, 0.6667, 0.411], ["N", 0.8333, 0.1667, 0.411], ["Ga", 0.0, 0.5, 0.3701], ["Ga", 0.1667, 0.8333, 0.3701], ["Ga", 0.0, 0.0, 0.3701], ["Ga", 0.1667, 0.3333, 0.3701], ["Ga", 0.3333, 0.6667, 0.3701], ["Ga", 0.3333, 0.1667, 0.3701], ["Ga", 0.5, 0.5, 0.3701], ["Ga", 0.6667, 0.8333, 0.3701], ["Ga", 0.5, 0.0, 0.3701], ["Ga", 0.6667, 0.3333, 0.3701], ["Ga", 0.8333, 0.6667, 0.3701], ["Ga", 0.8333, 0.1667, 0.3701], ["N", 0.1667, 0.6667, 0.3566], ["N", 0.3333, 1.0, 0.3566], ["N", 0.1667, 0.1667, 0.3566], ["N", 0.3333, 0.5, 0.3566], ["N", 0.5, 0.8333, 0.3566], ["N", 0.5, 0.3333, 0.3566], ["N", 0.6667, 0.6667, 0.3566], ["N", 0.8333, 1.0, 0.3566], ["N", 0.6667, 0.1667, 0.3566], ["N", 0.8333, 0.5, 0.3566], ["N", 0.0, 0.8333, 0.3566], ["N", 1.0, 0.3333, 0.3566], ["H", 0.3333, 1.0, 0.3353], ["H", 0.1667, 0.1667, 0.3353], ["H", 0.3333, 0.5, 0.3353], ["H", 0.5, 0.8333, 0.3353], ["H", 0.6667, 0.6667, 0.3353], ["H", 0.6667, 0.1667, 0.3353], ["H", 0.8333, 0.5, 0.3353], ["H", 0.0, 0.8333, 0.3353], ["H", 1.0, 0.3333, 0.3353], ["Ga", 0.9995, 0.5023, 0.0002], ["Ga", 0.1703, 0.8321, 0.998], ["Ga", 0.9966, 0.9982, 1.0], ["Ga", 0.1635, 0.3334, 0.9985], ["Ga", 0.3319, 0.6658, 0.9993], ["Ga", 0.3265, 0.161, 0.9999], ["Ga", 0.4958, 0.4968, 0.0036], ["Ga", 0.6633, 0.8275, 0.0017], ["Ga", 0.4979, 0.0026, 0.0007], ["Ga", 0.6699, 0.332, 0.001], ["Ga", 0.8277, 0.6641, 0.9983], ["Ga", 0.8248, 0.1587, 0.9996], ["N", 0.168, 0.6666, 0.0133], ["N", 0.33, 0.9984, 0.0141], ["N", 0.1643, 0.1686, 0.0131], ["N", 0.327, 0.4983, 0.014], ["N", 0.4976, 0.8332, 0.0126], ["N", 0.498, 0.3276, 0.0124], ["N", 0.6648, 0.6636, 0.015], ["N", 0.8295, 0.9963, 0.0142], ["N", 0.6656, 0.1657, 0.0146], ["N", 0.8325, 0.5009, 0.014], ["N", 0.0004, 0.8302, 0.0117], ["N", 0.9945, 0.3296, 0.0115], ["Ga", 0.1672, 0.6674, 0.054], ["Ga", 0.3324, 0.9994, 0.0544], ["Ga", 0.1664, 0.1674, 0.054], ["Ga", 0.3314, 0.4999, 0.0545], ["Ga", 0.4994, 0.8333, 0.054], ["Ga", 0.4998, 0.3316, 0.0542], ["Ga", 0.6678, 0.6669, 0.055], ["Ga", 0.8332, 0.9999, 0.0545], ["Ga", 0.6669, 0.1665, 0.0548], ["Ga", 0.8335, 0.5009, 0.0543], ["Ga", 0.0004, 0.8324, 0.0532], ["Ga", 0.9993, 0.3327, 0.0534], ["N", 0.0, 0.5, 0.0678], ["N", 0.1667, 0.8333, 0.0678], ["N", 0.0, 0.0, 0.0678], ["N", 0.1667, 0.3333, 0.0678], ["N", 0.3333, 0.6667, 0.0678], ["N", 0.3333, 0.1667, 0.0678], ["N", 0.5, 0.5, 0.0678], ["N", 0.6667, 0.8333, 0.0678], ["N", 0.5, 0.0, 0.0678], ["N", 0.6667, 0.3333, 0.0678], ["N", 0.8333, 0.6667, 0.0678], ["N", 0.8333, 0.1667, 0.0678], ["Ga", 0.0, 0.5, 0.1088], ["Ga", 0.1667, 0.8333, 0.1088], ["Ga", 0.0, 0.0, 0.1088], ["Ga", 0.1667, 0.3333, 0.1088], ["Ga", 0.3333, 0.6667, 0.1088], ["Ga", 0.3333, 0.1667, 0.1088], ["Ga", 0.5, 0.5, 0.1088], ["Ga", 0.6667, 0.8333, 0.1088], ["Ga", 0.5, 0.0, 0.1088], ["Ga", 0.6667, 0.3333, 0.1088], ["Ga", 0.8333, 0.6667, 0.1088], ["Ga", 0.8333, 0.1667, 0.1088], ["N", 0.1667, 0.6667, 0.1222], ["N", 0.3333, 1.0, 0.1222], ["N", 0.1667, 0.1667, 0.1222], ["N", 0.3333, 0.5, 0.1222], ["N", 0.5, 0.8333, 0.1222], ["N", 0.5, 0.3333, 0.1222], ["N", 0.6667, 0.6667, 0.1222], ["N", 0.8333, 1.0, 0.1222], ["N", 0.6667, 0.1667, 0.1222], ["N", 0.8333, 0.5, 0.1222], ["N", 0.0, 0.8333, 0.1222], ["N", 1.0, 0.3333, 0.1222], ["Ga", 0.1667, 0.6667, 0.1632], ["Ga", 0.3333, 1.0, 0.1632], ["Ga", 0.1667, 0.1667, 0.1632], ["Ga", 0.3333, 0.5, 0.1632], ["Ga", 0.5, 0.8333, 0.1632], ["Ga", 0.5, 0.3333, 0.1632], ["Ga", 0.6667, 0.6667, 0.1632], ["Ga", 0.8333, 1.0, 0.1632], ["Ga", 0.6667, 0.1667, 0.1632], ["Ga", 0.8333, 0.5, 0.1632], ["Ga", 0.0, 0.8333, 0.1632], ["Ga", 1.0, 0.3333, 0.1632], ["N", 0.0, 0.5, 0.1766], ["N", 0.1667, 0.8333, 0.1766], ["N", 0.0, 0.0, 0.1766], ["N", 0.1667, 0.3333, 0.1766], ["N", 0.3333, 0.6667, 0.1766], ["N", 0.3333, 0.1667, 0.1766], ["N", 0.5, 0.5, 0.1766], ["N", 0.6667, 0.8333, 0.1766], ["N", 0.5, 0.0, 0.1766], ["N", 0.6667, 0.3333, 0.1766], ["N", 0.8333, 0.6667, 0.1766], ["N", 0.8333, 0.1667, 0.1766], ["Ga", 0.0, 0.5, 0.2176], ["Ga", 0.1667, 0.8333, 0.2176], ["Ga", 0.0, 0.0, 0.2176], ["Ga", 0.1667, 0.3333, 0.2176], ["Ga", 0.3333, 0.6667, 0.2176], ["Ga", 0.3333, 0.1667, 0.2176], ["Ga", 0.5, 0.5, 0.2176], ["Ga", 0.6667, 0.8333, 0.2176], ["Ga", 0.5, 0.0, 0.2176], ["Ga", 0.6667, 0.3333, 0.2176], ["Ga", 0.8333, 0.6667, 0.2176], ["Ga", 0.8333, 0.1667, 0.2176], ["N", 0.1667, 0.6667, 0.231], ["N", 0.3333, 1.0, 0.231], ["N", 0.1667, 0.1667, 0.231], ["N", 0.3333, 0.5, 0.231], ["N", 0.5, 0.8333, 0.231], ["N", 0.5, 0.3333, 0.231], ["N", 0.6667, 0.6667, 0.231], ["N", 0.8333, 1.0, 0.231], ["N", 0.6667, 0.1667, 0.231], ["N", 0.8333, 0.5, 0.231], ["N", 0.0, 0.8333, 0.231], ["N", 1.0, 0.3333, 0.231], ["H", 0.3333, 1.0, 0.2523], ["H", 0.1667, 0.1667, 0.2523], ["H", 0.3333, 0.5, 0.2523], ["H", 0.5, 0.8333, 0.2523], ["H", 0.6667, 0.6667, 0.2523], ["H", 0.6667, 0.1667, 0.2523], ["H", 0.8333, 0.5, 0.2523], ["H", 0.0, 0.8333, 0.2523], ["H", 1.0, 0.3333, 0.2523], ["N", 0.7834, 0.5599, 0.8226], ["O", 0.0371, 0.8711, 0.672], ["O", 0.7756, 0.1091, 0.9618], ["O", 0.2233, 0.8484, 0.9604], ["Ge", 0.9945, 0.3507, 0.6908], ["Al", 0.6384, 0.6456, 0.9472], ["Al", 0.5275, 0.2354, 0.8871], ["Al", 0.6873, 0.7564, 0.6516], ["O", 0.2425, 0.3377, 0.8115], ["O", 0.6248, 0.6892, 0.7252], ["O", 0.1374, 0.0072, 0.8033], ["Ge", 0.3989, 0.9219, 0.8818], ["Ge", 0.6958, 0.2987, 0.6898], ["O", 0.6996, 0.1436, 0.6739], ["O", 0.6951, 0.3115, 0.8711], ["O", 0.8315, 0.775, 0.6247], ["Ge", 0.2459, 0.6838, 0.6977], ["Al", 0.8353, 0.2001, 0.8092], ["O", 0.1209, 0.1704, 0.9142], ["O", 0.0042, 0.5396, 0.9624], ["O", 0.0166, 0.3565, 0.9002], ["O", 0.8344, 0.2284, 0.7712], ["O", 0.1829, 0.0393, 0.7188], ["N", 0.2035, 0.9932, 0.9144], ["O", 0.5669, 0.9612, 0.8749], ["Ge", 0.9524, 0.043, 0.849], ["O", 0.5999, 0.7954, 0.6246], ["O", 0.3933, 0.2953, 0.8876], ["O", 0.0643, 0.7093, 0.8227], ["O", 0.4295, 0.1223, 0.7782], ["Al", 0.9807, 0.8208, 0.8126], ["O", 0.9261, 0.5521, 0.7619], ["N", 0.52, 0.5786, 0.8138], ["O", 0.5926, 0.5295, 0.8718], ["O", 0.1929, 0.3112, 0.7164], ["O", 0.3207, 0.7804, 0.6675], ["O", 0.1844, 0.8694, 0.6245], ["O", 0.3857, 0.7227, 0.7215], ["O", 0.3707, 0.1643, 0.6262], ["Ge", 0.1255, 0.0513, 0.9408], ["O", 0.3273, 0.0143, 0.677], ["O", 0.9583, 0.1367, 0.8157], ["Al", 0.7269, 0.1201, 0.7408], ["N", 0.1337, 0.7449, 0.7126], ["N", 0.9057, 0.2067, 0.718], ["O", 0.875, 0.4125, 0.686], ["O", 0.8476, 0.0993, 0.8632], ["Ge", 0.7417, 0.6483, 0.708], ["O", 0.7771, 0.9457, 0.9128], ["O", 0.3308, 0.6597, 0.9593], ["N", 0.7861, 0.626, 0.9592], ["O", 0.1839, 0.3671, 0.9594], ["O", 0.7957, 0.1231, 0.6229], ["Ge", 0.1698, 0.5183, 0.6416], ["O", 0.1304, 0.114, 0.8585], ["O", 0.902, 0.875, 0.8373], ["O", 0.9785, 0.4844, 0.8641], ["Al", 0.2514, 0.7369, 0.9376], ["O", 0.9819, 0.2139, 0.6678], ["O", 0.6563, 0.1146, 0.8166], ["O", 0.6507, 0.2304, 0.7262], ["O", 0.5197, 0.1771, 0.9216], ["O", 0.6775, 0.8104, 0.963], ["Al", 0.9516, 0.907, 0.6475], ["O", 0.3872, 0.0749, 0.8714], ["Ge", 0.063, 0.2643, 0.7416], ["O", 0.0248, 0.5085, 0.6263], ["Ge", 0.0193, 0.7243, 0.7443], ["Al", 0.1097, 0.3138, 0.9253], ["Al", 0.1757, 0.5149, 0.8869], ["O", 0.7214, 0.6459, 0.6727], ["Al", 0.3623, 0.0258, 0.9398], ["O", 0.5048, 0.0489, 0.9637], ["N", 0.9785, 0.0104, 0.9613], ["O", 0.0941, 0.4272, 0.7539], ["Al", 0.43, 0.4825, 0.8894], ["Ge", 0.8478, 0.3572, 0.8922], ["N", 0.4904, 0.9812, 0.6292], ["Ge", 0.5574, 0.7877, 0.7103], ["Ge", 0.8441, 0.5092, 0.9487], ["O", 0.5169, 0.5969, 0.919], ["N", 0.6656, 0.3043, 0.6267], ["O", 0.2709, 0.4495, 0.9112], ["Ge", 0.5843, 0.3459, 0.7396], ["O", 0.3525, 0.9073, 0.8059], ["O", 0.5858, 0.9971, 0.762], ["O", 0.3805, 0.8923, 0.9184], ["Al", 0.1242, 0.2152, 0.6492], ["Al", 0.788, 0.5691, 0.7833], ["O", 0.8406, 0.484, 0.9129], ["O", 0.2897, 0.1246, 0.9615], ["Ge", 0.9227, 0.5306, 0.8343], ["Al", 0.8186, 0.0681, 0.6856], ["Al", 0.2484, 0.7452, 0.8263], ["O", 0.5486, 0.7628, 0.6734], ["O", 0.8222, 0.931, 0.6663], ["Al", 0.1225, 0.1773, 0.7996], ["O", 0.2866, 0.783, 0.8607], ["Al", 0.6566, 0.1693, 0.9436], ["Al", 0.9566, 0.4155, 0.7726], ["O", 0.4161, 0.2909, 0.7298], ["O", 0.5176, 0.4694, 0.6269], ["Ge", 0.6256, 0.5529, 0.8369], ["O", 0.9215, 0.3987, 0.81], ["O", 0.0477, 0.0617, 0.6276], ["N", 0.1596, 0.5063, 0.6804], ["O", 0.9009, 0.75, 0.7802], ["Ge", 0.3396, 0.5097, 0.8243], ["O", 0.7036, 0.4762, 0.7163], ["O", 0.1684, 0.8369, 0.7645], ["O", 0.1785, 0.6332, 0.9095], ["Ge", 0.2342, 0.1235, 0.8882], ["Al", 0.4589, 0.7996, 0.6449], ["Ge", 0.665, 0.1484, 0.6363], ["O", 0.3253, 0.6492, 0.6249], ["Al", 0.806, 0.9731, 0.9478], ["Ge", 0.1675, 0.9081, 0.695], ["O", 0.1748, 0.3637, 0.6274], ["Al", 0.3578, 0.5251, 0.9446], ["O", 0.4849, 0.5168, 0.9661], ["O", 0.6859, 0.9703, 0.7141], ["Ge", 0.335, 0.9955, 0.6408], ["Ge", 0.5283, 0.0403, 0.7916], ["Ge", 0.2719, 0.2142, 0.7067], ["O", 0.6404, 0.4167, 0.772], ["O", 0.076, 0.153, 0.7647], ["Al", 0.523, 0.3275, 0.6413], ["O", 0.2582, 0.6047, 0.8137], ["O", 0.3097, 0.5058, 0.8627], ["O", 0.9018, 0.7553, 0.725], ["O", 0.2595, 0.2306, 0.6706], ["O", 0.55, 0.2953, 0.6765], ["O", 0.7586, 0.1886, 0.9113], ["Al", 0.7271, 0.0347, 0.8912], ["O", 0.7219, 0.3333, 0.9627], ["Ge", 0.262, 0.9812, 0.7851]]}, "definitions": "The barrier for holes is the channel's valence edge less the insulator's, and that for electrons is the insulator's conduction edge less the channel's. By our own rule, the glass's valence edge passes over one filled level for every 20 anions, which in oxides usually puts it 0.2 to 0.7 eV under the highest, and with nitrogen can put it further. Its conduction edge passes over up to as many empty levels that are spread over fewer than ten atoms.", "run_times": ["r²SCAN and HSE06 on the channel's crystal (4 atoms): 11 s on 16 vCPUs (Intel Xeon).", "melt, quench and vibrations of the glass with PET-MAD, 6 runs (123 atoms): 3,358 to 3,711 s each on 4 vCPUs (AMD EPYC).", "r²SCAN relaxation of the glass in the DFT code, 6 runs (123 atoms): 245 to 527 s each on 16 vCPUs (AMD EPYC, Intel Xeon).", "levels of the glass in the DFT code, once with HSE06 and twice with dielectric-dependent PBE0, 6 runs (123 atoms): 474 to 824 s each on 16 vCPUs (AMD EPYC, Intel Xeon).", "melt and quench of the insulator on the channel with PET-MAD, 10 runs (304 atoms): 665 to 2,648 s each on 16 vCPUs (AMD EPYC, Intel Xeon).", "r²SCAN relaxation of the stack in the DFT code, 10 runs (394 atoms): 432 to 2,229 s each on 16 vCPUs (AMD EPYC, Intel Xeon)."]}